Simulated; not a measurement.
{"formula": "TaRuAs", "space_group": "Pnma", "property": "orbital make-up of the electronic states", "method": {"name": "r²SCAN, with Löwdin's projections of the states", "program": "our DFT code", "known_error": "In our tests on 61 crystals, our DFT code and VASP agreed within 0.05 eV on a centre and 1 point on a share nine times in ten, but another choice of orbitals often changes a share by 10 to 60% of itself, and typically moves a centre by 0.1 eV, or by 0.3 for an early metal's d and 0.7 for a metal's p."}, "notes": ["Our DFT code projects the states on free atoms' orbitals, made orthogonal by Löwdin's method, and our own script averages over energy, so counts and shares are approximate.", "A shell's centre is the mean energy of the middle 80% of its filled states, over all its element's atoms, and its marks are the means around their 10% and 90% points. Its count includes its share of the bonds, so a formally empty shell has one too.", "Energies are from the Fermi level, and states are counted down to −12 eV, or −17 for Ta 5d, As 4s and As 4p. A shell may have gaps between its marks, so its centre is a mean and needn't be a level. Weight in a distant band can pull a mark far out, and the centre too.", "Densities of states are of both spins, and are converged to about 5%, except beside narrow peaks and in dips. Those at the Fermi level are averaged over about 0.1 eV, so beside a steep edge they take in its tail.", "The rest of the states lies in shells that aren't named, such as most elements' outer s, or in no orbital, as between the atoms. Most metals' empty p shells aren't projected on, so their neighbours' counts and shares take in part of that weight.", "These states are calculated without spin–orbit coupling, which would split Ta 5d."], "values": {"filled_shells": {"Ta 5d": {"electrons_per_atom": 4.1, "centre_eV": -3.14, "lower_mark_eV": -7.6, "upper_mark_eV": -0.7}, "Ru 4d": {"electrons_per_atom": 7.4, "centre_eV": -3.03, "lower_mark_eV": -6.1, "upper_mark_eV": -0.9}, "As 4s": {"electrons_per_atom": 1.4, "centre_eV": -13.27, "lower_mark_eV": -13.9, "upper_mark_eV": -9.9}, "As 4p": {"electrons_per_atom": 3.5, "centre_eV": -5.73, "lower_mark_eV": -7.6, "upper_mark_eV": -2.6}}, "states_at_the_fermi_level_per_eV_per_atom": 0.22, "mean_states_per_eV_per_atom_in_ranges_from_the_fermi_level": {"−1.5 to 0 eV": 0.63, "−0.3 to 0 eV": 0.27, "0 to 0.3 eV": 0.27, "0 to 1.5 eV": 0.61}, "shares_at_the_fermi_level_percent": {"Ta 5d": 49, "Ru 4d": 40, "As 4p": 5, "As 4s": 1, "the rest": 4}, "states_at_the_fermi_level_per_eV_per_atom_of_its_element": {"Ta 5d": 0.32, "Ru 4d": 0.26, "As 4s": 0.006, "As 4p": 0.031}}, "structure": {"cell": {"a": 6.411, "b": 3.867, "c": 7.341}, "sites": [["Ta", "4c", 0.0247, 0.25, 0.1765], ["Ru", "4c", 0.1443, 0.25, 0.5631], ["As", "4c", 0.2629, 0.25, 0.8768]], "relaxed_in": "r²SCAN", "starting_structure": "a calculated one, made by putting other elements into a structure from the Materials Project or the Crystallography Open Database and relaxing it with the learned potential PET-OMat"}, "ground_state": {"method": "r²SCAN", "program": "our DFT code", "energy_above_hull_meV_per_atom": 84, "magnetic_order": "none"}, "notes_on_the_results": {"notes": ["Within 1.5 eV of the Fermi level the density of states, per eV and atom and averaged over about 0.1 eV, is highest (0.89) at +0.75 eV. It stays above half of that from +0.28 to +1.08 eV. Within 1.5 eV of the Fermi level it is lowest (0.21) at +0.05 eV.", "The remaining notes are on the crystal's structure and ground state.", "The crystal lies 84 meV per atom above another structure of this formula, one built by analogy with a form of TaRuSb, in space group F-43m."]}, "run_times": {"this_property": ["Our DFT code, r²SCAN single point with density of states (12 atoms, 270 k-points, 1,530-point k-mesh for the density of states): 18 s on 16 vCPUs (AMD EPYC)."]}}